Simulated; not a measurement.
{"property": "binding energies and charge levels of a defect pair", "host": "4H-SiC", "formula": "SiC", "space_group": "P6_3mc", "defect": "Cl on a site of C next to an interstitial F", "symbol": "Cl_C–F_i", "method": "The defects' values and the gaps are calculated by DFT, and not measured. The main ones are the hybrid HSE06's, with r²SCAN's beside them where those were obtained. The program is the DFT code, a plane-wave PAW code, at 420 eV, with one mean-value k-point in each supercell. In every functional the cell is held at r²SCAN's lattice, and the host's sites and the distances between them are r²SCAN's. At each charge r²SCAN relaxed many starts in the small cell (sites, bonds made or broken, spins and random moves), and the best of those in the main cell. HSE06 then relaxed the best few at the charges that might be stable, with further starts where a carrier might settle on one atom. In the main cell the lowest states' energies add r²SCAN's change from that k-point to a 2×2×2 mesh. Charged cells have Kumagai and Oba's correction (Phys. Rev. B 89, 195205), by our own code, with the static permittivity. Band edges are the perfect crystal's in the same functional, a hybrid's from a coarse mesh plus r²SCAN's change to a fine one, and they aren't shifted to the measured gap. As a check of the size, r²SCAN's lowest structures were relaxed again in the large cell. There is no spin–orbit coupling, dispersion term or vibrational energy. Each run's spin is collinear and fixed. Open shells with no net spin were tried only on dangling bonds in a covalent crystal, or where some moments had turned over by themselves. Holes on separate anions were mostly tried only with parallel spins, so their net spin is undecided.", "known_error": "Against 60 measured levels of pairs, most of them in Si and none a deep one in an oxide, this method's HSE06 missed by 0.09 eV on average and by at most 0.42, so close levels or spins may be in the wrong order, and 14 of the 60 came out metastable or at or beyond a band's edge. Against 18 measured binding energies HSE06 missed by 0.21 eV on average and by at most 0.74, nearly always binding too strongly. Other functionals' values weren't checked against measurements. Levels in wide-gap oxides and nitrides are probably less sure, since they move with the share of exact exchange. The large cell moved about 95% of r²SCAN's levels and bindings by 0.09 eV or less, though it tends to move a layered host's further. Searching 61 defects again, with three times the random moves, found a lower state in HSE06 for 5 of them, by 0.2 to 0.5 eV, and at 7 of 183 stable charges.", "definitions": "The two parts are nearest neighbours of their kinds of site, and an interstitial lies beside its partner or on an atom beside it. A binding energy is the separate parts' energy less the pair's, so it's positive where they attract. At a fixed charge the parts share it in the cheapest way that their counted states allow, which may leave a hole (h⁺) or an electron (e⁻) to the crystal. At a given Fermi level each has its own stable charge, and electrons come and go at that level. A neutral defect is the lowest of its neutral state and its charged ones with their carriers given to the crystal, at the band's edge or self-trapped. Each charge has the lowest sites, shape and spin that were found for it, so a level may join states on unlike sites. Levels are thermodynamic. Stable charges, structures and unlabelled values are HSE06's. A level at or just beyond an edge is of a localised state, and may lie inside the real gap, above all where HSE06's is too narrow. Another functional's values are for the same charges, from its own valence band, and may lie outside its own gap. They're left out where no such state was obtained in it, or its lowest isn't counted. A state isn't counted if a carrier has over 30% of its weight spread on the far half of the atoms, so shallow, hydrogen-like levels are missing, and such a donor or acceptor shows as charged across the gap. Nor is one in which the host breaks down at an extreme charge, by joining its anions with more holes than the parts bring or by further atoms leaving their sites, though most that have a milder charge's shape do count, as do most pairs with v_O at +2. Such states weren't searched in full. A state's energy is its cell's less the perfect cell's, with its electrons exchanged at the valence band's top and no reservoir for its atoms. Its nearest atoms are in Å from its middle. An atom's moment is the spin in its share of the cell, which can be a neighbour's dangling bond's. A small v is a vacancy.", "notes_with_values_in_HSE06_unless_they_name_another_method": ["Some of these results are doubtful; see the notes after them."], "band_gap_eV": {"HSE06": 3.14, "r2SCAN": 2.6}, "binding_energies": {"at_fixed_charge": [{"reaction": "Cl_C(+3) + F_i(-1) → Cl_C–F_i(+2)", "binding_eV": {"HSE06": 2.12, "r2SCAN": 2.1, "r2SCAN_in_the_large_cell": 2.12}}, {"reaction": "Cl_C(+2) + F_i(-1) → Cl_C–F_i(+1)", "binding_eV": {"HSE06": 1.69, "r2SCAN": 1.67, "r2SCAN_in_the_large_cell": 1.67}}, {"reaction": "Cl_C(+1) + F_i(-1) → Cl_C–F_i(0)", "binding_eV": {"HSE06": 1.37, "r2SCAN": 1.36, "r2SCAN_in_the_large_cell": 1.38}}, {"reaction": "Cl_C(0) + F_i(-1) → Cl_C–F_i(-1)", "binding_eV": {"HSE06": 0.91, "r2SCAN": 0.92, "r2SCAN_in_the_large_cell": 0.96}}], "by_fermi_level_in_HSE06": [{"fermi_level": "the valence band's top", "reaction": "Cl_C(+3) + F_i(+1) + 2 e⁻ → Cl_C–F_i(+2)", "binding_eV": {"HSE06": 0.24}}, {"fermi_level": "mid-gap", "reaction": "Cl_C(+3) + F_i(-1) → Cl_C–F_i(+2)", "binding_eV": {"HSE06": 2.12}}, {"fermi_level": "the conduction band's bottom", "reaction": "Cl_C(-1) + F_i(-1) → Cl_C–F_i(-1) + e⁻", "binding_eV": {"HSE06": 0.57}}], "between_neutral_defects_in_HSE06": {"binding_eV": {"HSE06": 3.89}, "with_their_carriers_in_the_crystal": ["F_i(-1)"]}}, "stable_charges_in_HSE06": [2, 1, 0, -1], "charge_transition_levels": [{"transition": "(+2/+1)", "above_valence_band_eV": {"HSE06": 2.25, "r2SCAN": 1.75, "r2SCAN_in_the_large_cell": 1.77}, "below_conduction_band_in_HSE06_eV": 0.89}, {"transition": "(+1/0)", "above_valence_band_eV": {"HSE06": 2.51, "r2SCAN": 2.08, "r2SCAN_in_the_large_cell": 2.07}, "below_conduction_band_in_HSE06_eV": 0.63}, {"transition": "(0/-1)", "above_valence_band_eV": {"HSE06": 2.98, "r2SCAN": 2.48, "r2SCAN_in_the_large_cell": 2.43}, "below_conduction_band_in_HSE06_eV": 0.16}], "levels_at_or_just_beyond_an_edge_in_HSE06": [{"transition": "(-1/-2)", "above_valence_band_eV": {"HSE06": 3.19, "r2SCAN": 2.79, "r2SCAN_in_the_large_cell": 2.78}, "below_conduction_band_in_HSE06_eV": -0.05}], "parts_alone": {"Cl_C": {"stable_charges_in_HSE06": [3, 2, 1, 0, -1], "charge_transition_levels": [{"transition": "(+3/+2)", "above_valence_band_eV": {"HSE06": 1.83, "r2SCAN": 1.32, "r2SCAN_in_the_large_cell": 1.33}, "below_conduction_band_in_HSE06_eV": 1.31}, {"transition": "(+2/+1)", "above_valence_band_eV": {"HSE06": 2.19, "r2SCAN": 1.77, "r2SCAN_in_the_large_cell": 1.77}, "below_conduction_band_in_HSE06_eV": 0.95}, {"transition": "(+1/0)", "above_valence_band_eV": {"HSE06": 2.52, "r2SCAN": 2.04, "r2SCAN_in_the_large_cell": 2.02}, "below_conduction_band_in_HSE06_eV": 0.62}, {"transition": "(0/-1)", "above_valence_band_eV": {"HSE06": 2.81, "r2SCAN": 2.4, "r2SCAN_in_the_large_cell": 2.4}, "below_conduction_band_in_HSE06_eV": 0.33}]}, "F_i": {"stable_charges_in_HSE06": [1, -1], "charge_transition_levels": [{"transition": "(+1/-1)", "above_valence_band_eV": {"HSE06": 0.94, "r2SCAN": 0.5, "r2SCAN_in_the_large_cell": 0.51}, "below_conduction_band_in_HSE06_eV": 2.2}]}}, "states": [{"method": "HSE06, with r²SCAN's change to the finer mesh in its energy", "charge": 4, "stable_for_fermi_levels_eV": null, "net_spin_μB": 0, "structure": "One F lies between the sites, with 1 C at 1.47 Å and 1 Si at 1.71 Å. One Cl lies on a 4-fold site of C, with 4 Si at 2.27 to 2.44 Å and 1 F at 2.70 Å. Those two atoms are 2.70 Å apart. Of the host's other atoms, these have drawn apart: C–Si from 1.89 to 3.02 Å.", "energy_eV": {"HSE06": -1632.404}, "of_which_Kumagai_Oba_correction_eV": 3.055}, {"method": "HSE06, with r²SCAN's change to the finer mesh in its energy", "charge": 2, "stable_for_fermi_levels_eV": [0.0, 2.25], "net_spin_μB": 0, "structure": "One F lies between the sites, with 3 Si at 1.82 to 2.16 Å, 1 Cl at 2.25 Å and 4 C at 2.31 to 2.35 Å. One Cl lies 0.43 Å from a 4-fold site of C, with 4 Si at 2.13 to 2.51 Å and 1 F at 2.25 Å. Those two atoms are 2.25 Å apart.", "energy_eV": {"HSE06": -1633.472}, "of_which_Kumagai_Oba_correction_eV": 0.905, "nearest_atoms": ["F -0.77 0.44 0.68", "Cl 0.77 -0.44 -0.68", "Si -1.34 -1.27 0.39", "Si 0.44 1.78 0.38", "Si 2.39 -1.37 0.35", "Si -2.61 1.50 0.24", "Si 0.52 -0.30 -2.86", "C -1.07 -1.26 2.22", "C 0.55 1.56 2.22", "C -1.08 2.48 -0.43", "C -2.70 -0.31 -0.43", "Si 0.49 -0.28 2.77", "C -2.58 1.49 2.14"], "next_state_found": {"method": "HSE06, with r²SCAN's change to the finer mesh in its energy", "higher_by_eV": {"HSE06": 0.15}, "net_spin_μB": 0, "structure": "One F lies between the sites, with 3 Si at 1.74 to 2.14 Å and 1 Cl at 2.17 Å. One Cl lies 0.34 Å from a 4-fold site of C, with 4 Si at 2.08 to 2.56 Å and 1 F at 2.17 Å. Those two atoms are 2.17 Å apart."}}, {"method": "HSE06, with r²SCAN's change to the finer mesh in its energy", "charge": 1, "stable_for_fermi_levels_eV": [2.25, 2.51], "net_spin_μB": 1, "structure": "One F lies between the sites, with 3 Si at 1.74 to 2.13 Å and 1 Cl at 2.18 Å. One Cl lies 0.33 Å from a 4-fold site of C, with 4 Si at 2.06 to 2.57 Å and 1 F at 2.18 Å. Those two atoms are 2.18 Å apart. Its largest moments, in μB, are 0.32 on Si.", "energy_eV": {"HSE06": -1631.22}, "of_which_Kumagai_Oba_correction_eV": 0.31, "nearest_atoms": ["F 0.73 0.44 -0.68", "Cl -0.73 -0.44 0.68", "Si -0.43 -0.24 -1.79", "Si -2.44 -1.43 1.25", "Si 1.00 2.37 -1.47", "Si 2.55 -0.32 -1.47", "Si 1.29 -1.37 1.20", "C -0.58 1.56 -2.22", "C 1.05 -1.28 -2.21", "C 1.07 2.46 0.45", "C 2.62 -0.33 0.47", "C 2.56 1.48 -2.10", "Si -0.52 2.04 1.28"], "next_state_found": {"method": "HSE06, with r²SCAN's change to the finer mesh in its energy", "higher_by_eV": {"HSE06": 0.07}, "net_spin_μB": 1, "structure": "One Cl lies 0.39 Å from a 4-fold site of C, with 4 Si at 2.20 to 2.58 Å, 1 F at 2.21 Å and 1 C at 2.81 Å. One F lies between the sites, with 3 Si at 1.72 to 2.14 Å and 1 Cl at 2.21 Å. Those two atoms are 2.21 Å apart. Its largest moments, in μB, are 0.27 on Si."}}, {"method": "HSE06, with r²SCAN's change to the finer mesh in its energy", "charge": 0, "stable_for_fermi_levels_eV": [2.51, 2.98], "net_spin_μB": 0, "structure": "One F lies between the sites, with 3 Si at 1.74 to 2.12 Å and 1 Cl at 2.19 Å. One Cl lies 0.33 Å from a 4-fold site of C, with 3 Si at 2.05 to 2.48 Å and 1 F at 2.19 Å. Those two atoms are 2.19 Å apart. Of the host's other atoms, these have drawn together: Si–Si from 3.08 to 2.49 Å, Si–Si from 3.08 to 2.48 Å and Si–Si from 3.08 to 2.54 Å.", "energy_eV": {"HSE06": -1628.71}, "of_which_Kumagai_Oba_correction_eV": 0, "nearest_atoms": ["F 0.73 0.45 -0.68", "Cl -0.73 -0.45 0.68", "Si -0.44 -0.24 -1.78", "Si -2.44 -1.43 1.25", "Si 1.00 2.36 -1.46", "Si 2.54 -0.32 -1.47", "Si 1.29 -1.37 1.20", "C -0.59 1.56 -2.22", "C 1.04 -1.28 -2.21", "C 1.08 2.46 0.44", "C 2.61 -0.33 0.47", "C 2.55 1.47 -2.10", "Si -0.52 2.15 1.32"], "next_state_found": {"method": "HSE06, with r²SCAN's change to the finer mesh in its energy", "higher_by_eV": {"HSE06": 0.03}, "net_spin_μB": 0, "structure": "One Cl lies 0.30 Å from a 4-fold site of C, with 4 Si at 2.04 to 2.55 Å and 1 F at 2.19 Å. One F lies between the sites, with 3 Si at 1.76 to 2.08 Å and 1 Cl at 2.19 Å. Those two atoms are 2.19 Å apart. Its largest moments, in μB, are 0.31 on Si and -0.30 on Si."}}, {"method": "HSE06, with r²SCAN's change to the finer mesh in its energy", "charge": -1, "stable_for_fermi_levels_eV": [2.98, 3.14], "net_spin_μB": 1, "structure": "One Cl lies on a 4-fold site of C, with 3 Si at 2.03 to 2.53 Å and 1 F at 2.19 Å. One F lies between the sites, with 3 Si at 1.76 to 2.07 Å and 1 Cl at 2.19 Å. Those two atoms are 2.19 Å apart. Of the host's other atoms, these have drawn together: Si–Si from 3.08 to 2.46 Å, Si–Si from 3.08 to 2.53 Å and Si–Si from 3.08 to 2.48 Å. Its largest moments, in μB, are 0.31 on Si.", "energy_eV": {"HSE06": -1625.73}, "of_which_Kumagai_Oba_correction_eV": -0.03, "nearest_atoms": ["Cl -0.77 0.43 0.65", "F 0.77 -0.43 -0.65", "Si -0.47 0.28 -1.68", "Si -2.45 1.41 1.26", "Si 2.52 0.33 -1.42", "Si 0.98 -2.34 -1.42", "C 1.02 1.30 -2.16", "C 1.04 -2.43 0.49", "C 2.66 0.31 0.48", "C -0.61 -1.52 -2.16", "C 2.54 -1.47 -2.07", "Si -0.55 -2.00 1.30", "Si 1.59 1.55 1.35"], "next_state_found": {"method": "HSE06, with r²SCAN's change to the finer mesh in its energy", "higher_by_eV": {"HSE06": 0.03}, "net_spin_μB": 1, "structure": "One Cl lies 0.30 Å from a 4-fold site of C, with 3 Si at 2.03 to 2.57 Å and 1 F at 2.20 Å. One F lies between the sites, with 3 Si at 1.76 to 2.07 Å and 1 Cl at 2.20 Å. Those two atoms are 2.20 Å apart. Of the host's other atoms, these have drawn together: Si–Si from 3.08 to 2.49 Å, Si–Si from 3.08 to 2.48 Å and Si–Si from 3.08 to 2.51 Å. Its largest moments, in μB, are 0.32 on Si."}}, {"method": "HSE06, with r²SCAN's change to the finer mesh in its energy", "charge": -2, "stable_for_fermi_levels_eV": null, "net_spin_μB": 0, "structure": "One Cl lies on a 4-fold site of C, with 2 Si at 2.03 to 2.32 Å and 1 F at 2.20 Å. One F lies between the sites, with 3 Si at 1.76 to 2.05 Å and 1 Cl at 2.20 Å. Those two atoms are 2.20 Å apart. Of the host's other atoms, these have drawn together: Si–Si from 3.08 to 2.47 Å, Si–Si from 3.08 to 2.47 Å, Si–Si from 3.08 to 2.51 Å, Si–Si from 3.08 to 2.46 Å and Si–Si from 3.08 to 2.53 Å, and 1 more pairs.", "energy_eV": {"HSE06": -1622.539}, "of_which_Kumagai_Oba_correction_eV": 0.228}, {"method": "HSE06, with r²SCAN's change to the finer mesh in its energy", "charge": -3, "stable_for_fermi_levels_eV": null, "net_spin_μB": 1, "structure": "One Cl lies on a 4-fold site of C, with 2 Si at 2.02 to 2.55 Å and 1 F at 2.23 Å. One F lies between the sites, with 3 Si at 1.92 to 1.98 Å, 1 Cl at 2.23 Å and 5 C at 2.30 to 2.43 Å. Those two atoms are 2.23 Å apart. Of the host's other atoms, these have drawn together: Si–Si from 3.08 to 2.48 Å, Si–Si from 3.08 to 2.48 Å, Si–Si from 3.08 to 2.52 Å, Si–Si from 3.08 to 2.46 Å and Si–Si from 3.08 to 2.54 Å, and 1 more pairs. Its largest moments, in μB, are 0.28 on Si.", "energy_eV": {"HSE06": -1618.65}, "of_which_Kumagai_Oba_correction_eV": 0.792}], "search": {"charges_tried": [-4, -3, -2, -1, 0, 1, 2, 3, 4], "r2SCAN_relaxations_in_the_small_cell": 601, "r2SCAN_relaxations_in_the_main_cell": 61, "HSE06_relaxations": 31}, "host_crystal": {"lattice": "relaxed in r²SCAN", "primitive_cell_Å": ["3.0775 0.0000 0.0000", "-1.5388 2.6652 0.0000", "0.0000 0.0000 10.0765"], "atoms_Å": ["Si 0.0000 0.0000 10.0762", "Si 0.0000 0.0000 5.0380", "Si 0.0000 1.7768 2.5194", "Si 1.5388 0.8884 7.5577", "C 0.0000 0.0000 1.8885", "C 0.0000 0.0000 6.9268", "C 0.0000 1.7768 4.4143", "C 1.5388 0.8884 9.4526"], "static_permittivity_in_r2SCAN_xx_yy_zz": [9.7, 9.7, 10.4], "supercells": {"small": {"atoms": 96, "nearest_image_Å": 10.7}, "main": {"atoms": 160, "nearest_image_Å": 12.3, "matrix": [[0, 4, 0], [2, -1, -1], [-5, -2, 0]], "k_point": [0.188, 0.145, 0.25]}, "large": {"atoms": 320, "nearest_image_Å": 15.9}}}, "notes_on_the_results": {"notes_with_values_in_HSE06_unless_they_name_another_method": ["Cl_C(+1) has another spin within 0.1 eV, so its spin is undecided."]}, "run_times": ["search of many r²SCAN relaxations, four at a time, in the small cell, 14 runs (96 to 97 atoms): 738 to 1,453 s each on 16 vCPUs (AMD EPYC).", "r²SCAN relaxation, in the main cell, 62 runs: 25 to 183 s each on 8 vCPUs (AMD EPYC, Intel Xeon).", "HSE06 band edges, in the primitive cell (8 atoms): 8 s on 32 vCPUs (AMD EPYC).", "r²SCAN band edges, in the primitive cell, 2 runs (8 atoms): 6 to 10 s each on 32 vCPUs (AMD EPYC).", "HSE06 relaxation, in the main cell, 32 runs: 5 to 14 s each on one H100.", "r²SCAN single point, in the main cell on 2×2×2 k-points, 42 runs: 34 to 86 s each on 16 vCPUs (AMD EPYC).", "r²SCAN single point, in the main cell, 17 runs: 14 to 104 s each on 8 vCPUs (AMD EPYC, Intel Xeon).", "r²SCAN relaxation, in the large cell: 31 s on 32 vCPUs (AMD EPYC).", "r²SCAN relaxation, in the large cell, 5 runs: 5 to 9 s each on one H100."]}